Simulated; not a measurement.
{"formula": "BaMoO3", "space_group": "P4/mmm", "property": "Bader charges", "method": {"name": "r²SCAN+U (U = 2.7 eV on Mo), with Bader's analysis of the density", "program": "our DFT code", "known_error": "In our tests on over 100 crystals, our DFT code's and VASP's mean charges of an element differed by 0.01 e in the median, and by about 0.3 e at most, in perchlorates, where our DFT code's match a calculation with all the electrons."}, "notes": ["Sites are numbered by element in the order of the structure's list, and are given only where an element's atoms differ by 0.05 e or more.", "A Bader charge is not an oxidation state: in a salt it's usually smaller, and in an alloy it also counts how the atoms share the space.", "Our own script averages the atoms' charges, and gives any maximum of the density on a bond between two like atoms of a non-metal or metalloid to those atoms.", "Electrons between the atoms, as in an electride, count as an atom's unless the density has a maximum there.", "The remaining notes are on the crystal's structure and ground state.", "r²SCAN+U can choose the wrong magnetic order, or give one to a crystal that really has none.", "With a U, an order of the d orbitals can distort a crystal far more than it really does."], "caution": "The crystal's structure or ground state is in some doubt; see the notes after the results.", "structure": {"cell": {"a": 4.133, "c": 3.968}, "sites": [["Ba", "1a", 0, 0, 0], ["Mo", "1d", 0.5, 0.5, 0.5], ["O", "1c", 0.5, 0.5, 0], ["O", "2e", 0, 0.5, 0.5]], "relaxed_in": "r²SCAN+U (U = 2.7 eV on Mo)", "starting_structure": "a calculated one from the Materials Project"}, "values": {"mean_charges_e": {"Ba": 1.58, "Mo": 2.3, "O": -1.29}, "charges_of_unlike_sites_e": {"O1": -1.24, "O2": -1.32}, "mean_basin_volumes_Å3": {"Ba": 21.0, "Mo": 10.3, "O": 12.2}}, "ground_state": {"method": "r²SCAN+U", "program": "our DFT code", "energy_above_hull_meV_per_atom": 20, "magnetic_order": "antiferromagnetic"}, "notes_on_the_results": {"notes": ["The remaining notes are on the crystal's structure and ground state.", "The crystal's relaxation began in space group Pm-3m with 5 atoms in the primitive cell, and didn't keep that symmetry.", "The crystal lies 20 meV per atom above another structure of this formula, one built by analogy with a form of SrMoO₃, in space group P4/mmm too but with its atoms arranged differently.", "Against the structure on which the magnetic orders were first compared, the lowest one's relaxation strains the crystal by up to 2.9%.", "The crystal comes out as a metal with its U, which suits insulators: a U favours moments, and an order of charges or orbitals that would open a gap can be missed."]}, "run_times": {"this_property": ["Our DFT code, r²SCAN+U single point with Bader charges (10 atoms, 648 k-points, spin-polarised): 50 s on 4 vCPUs (AMD EPYC)."]}}